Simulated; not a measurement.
{"formula": "TlPaBr6", "space_group": "C2/m", "property": "band gap", "method": {"name": "HSE06, without phonons or spin–orbit coupling, but for the values that name the coupling", "program": "dft", "known_error": "In our three tests on gaps that end in an empty f level, HSE06 without spin–orbit coupling lay 0 to 1.1 eV above the measured optical gap."}, "notes": ["The change that spin–orbit coupling makes to the gap is from HSE06 made self-consistent with it.", "In our tests on five halides of Tl or Pb, HSE06's gap with the coupling was 0.4 to 1.0 eV narrower than the measured one.", "Coordinates of k are in the reciprocal axes of the conventional cell.", "The remaining notes are on the crystal's structure and ground state.", "Few compounds of Pa have been made, so a missing competing phase is likelier than usual."], "caution": "The crystal's structure or ground state is in some doubt; see the notes after the results.", "structure": {"cell": {"a": 7.941, "b": 11.09, "c": 6.864, "beta": 104.37}, "sites": [["Tl", "2a", 0, 0, 0], ["Pa", "2d", 0, 0.5, 0.5], ["Br", "4i", 0.2228, 0, 0.6603], ["Br", "8j", 0.1561, 0.3286, 0.7654]], "relaxed_in": "r²SCAN+rVV10", "starting_structure": "a calculated one from the Alexandria database"}, "values": {"band_gap_eV": 3.33, "gap_type": "indirect", "valence_top_at": "zone-boundary point k = (0, 0, 0.5)", "conduction_bottom_at": "Γ", "least_direct_gap_eV": 3.39, "least_direct_gap_at": "zone-boundary point k = (0, 0, 0.5)", "band_gap_with_spin_orbit_eV": 3.11, "least_direct_gap_with_spin_orbit_eV": 3.15}, "ground_state": {"method": "r²SCAN+rVV10", "program": "dft", "energy_above_hull_meV_per_atom": 0, "band_gap_eV": 2.19, "band_gap_with_spin_orbit_eV": 2.01, "magnetic_order": "none"}, "notes_on_the_results": {"notes": ["The remaining notes are on the crystal's structure and ground state.", "The crystal's relaxation moved far from the starting structure."]}, "run_times": {"this_property": ["HSE06 single point with band energies (8 atoms, 36 k-points, bands at 4 k-points): 57 s on 16 vCPUs (Intel Xeon).", "HSE06 single point (8 atoms, 18 k-points): 38 s on 16 vCPUs (Intel Xeon).", "HSE06+SOC single point (8 atoms, 18 k-points): 2.2 min on 16 vCPUs (Intel Xeon).", "Together these used 60 vCPU-minutes."]}}